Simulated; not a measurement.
{"formula": "CoSbAsO6", "space_group": "P-31c", "property": "phonon spectrum", "method": {"name": "harmonic phonons by finite displacements in r²SCAN+U", "program": "The DFT code for the forces and phonopy 4.13 for the interpolation, with our own scripts for the force constants and sums", "known_error": "In our tests of r²SCAN on magnetic insulators, mostly with a U, the highest optical frequency at Γ, without any longitudinal shift, was typically 1% from the measured one and at worst 35% (17 crystals), and the entropy, which lacks the spins' part, up to 22% too low (4)."}, "notes": ["The force constants are from frozen waves at 4 distinct wavevectors, on a superlattice that is at least 9 Å across.", "The LO–TO splitting is from Born charges and ε∞ found by perturbation theory with PBEsol+U, on the crystal as relaxed in PBEsol+U, with a U of 3.32 eV on Co, so the longitudinal modes and the highest frequency are less sure than the rest.", "On a superlattice under 10 Å across the displacements may be off by 5% or more, since it has few of the long waves on which they rest.", "The sums over the modes are given whether or not the crystal survives to each temperature, and leave out anharmonicity, thermal expansion and the spins' part.", "An instability between the calculated wavevectors could be missed, as could a weak one to a uniform strain.", "The Debye temperature is that of a Debye spectrum with the same mean frequency, and can lie far from the usual one, which rests on the sound waves.", "The dispersion's lines are in the reciprocal axes of the conventional cell, and run from Γ up to the wave that doubles the primitive cell. A point with * is interpolated, which is least sure for the lowest branches, and can make a real mode imaginary. At ζ = 0 the longitudinal modes have their shift for that direction. On a superlattice under 10 Å across, a low mode with * can be off by half or more, as one was in our test of HfVGe.", "The values leave out spin–orbit coupling.", "The remaining notes are on the crystal's structure and ground state.", "In our tests on oxides, the gap in r²SCAN with a U missed measured ones by 0.5 eV on average, and was about as often too wide as too narrow.", "r²SCAN+U can choose the wrong magnetic order, or give one to a crystal that really has none."], "structure": {"cell": {"a": 5, "c": 8.946}, "sites": [["Co", "2b", 0, 0, 0], ["Sb", "2c", "1/3", "2/3", 0.25], ["As", "2d", "2/3", "1/3", 0.25], ["O", "12i", 0.0215, 0.3685, 0.6346]], "relaxed_in": "r²SCAN+U (U = 2.3 eV on Co)", "starting_structure": "a calculated one from the Alexandria database"}, "values": {"has_imaginary_modes": false, "highest_frequency_cm-1": 731, "optical_frequencies_at_gamma_cm-1": [82, 82, 128, 162, 165, 169, 169, 171, 193, 193, 207, 250, 250, 297, 297, 322, 341, 341, 354, 360, 360, 384, 384, 393, 393, 396, 426, 506, 506, 515, 515, 538, 538, 555, 555, 567, 576, 576, 599, 599, 600, 638, 670, 675, 691, 691, 692, 692, 708, 708, 730], "frequencies_at_zone_boundary_cm-1": {"A": [54, 54, 54, 54, 95, 95, 158, 158, 183, 183, 183, 183, 220, 220, 271, 271, 271, 271, 334, 334, 352, 352, 352, 352, 389, 389, 389, 389, 414, 414, 511, 511, 511, 511, 547, 547, 547, 547, 586, 586, 586, 586, 611, 611, 675, 675, 689, 689, 701, 701, 701, 701, 726, 726], "M": [97, 106, 113, 120, 139, 147, 160, 160, 166, 170, 177, 200, 222, 242, 251, 263, 265, 273, 291, 312, 323, 326, 332, 352, 354, 380, 398, 409, 438, 464, 505, 516, 517, 527, 533, 558, 563, 576, 590, 606, 606, 617, 628, 632, 640, 649, 675, 680, 693, 697, 702, 714, 716, 721], "L": [105, 105, 114, 114, 142, 142, 164, 164, 170, 170, 182, 182, 233, 233, 249, 249, 277, 277, 299, 299, 329, 329, 339, 339, 366, 366, 405, 405, 452, 452, 511, 511, 518, 518, 546, 546, 575, 575, 602, 602, 610, 610, 617, 617, 657, 657, 675, 675, 691, 691, 710, 710, 718, 718]}, "dispersion_cm-1": {"(ζ, 0, 0)": {"ζ = 0": [0, 0, 0, 82, 82, 128, 162, 165, 169, 169, 171, 193, 199, 207, 250, 252, 297, 297, 322, 341, 354, 360, 360, 364, 384, 393, 393, 396, 411, 426, 506, 506, 515, 516, 538, 555, 555, 567, 576, 576, 598, 599, 600, 638, 670, 675, 685, 691, 691, 692, 692, 708, 725, 730], "ζ = 1/4*": [60, 74, 102, 111, 132, 140, 156, 161, 162, 172, 183, 184, 191, 196, 251, 261, 283, 294, 306, 334, 337, 341, 353, 357, 369, 390, 401, 401, 429, 441, 513, 515, 522, 523, 534, 544, 563, 575, 582, 585, 587, 608, 618, 638, 660, 675, 680, 684, 687, 695, 698, 701, 723, 726], "ζ = 1/2": [97, 106, 113, 120, 139, 147, 160, 160, 166, 170, 177, 200, 222, 242, 251, 263, 265, 273, 291, 312, 323, 326, 332, 352, 354, 380, 398, 409, 438, 464, 505, 516, 517, 527, 533, 558, 563, 576, 590, 606, 606, 617, 628, 632, 640, 649, 675, 680, 693, 697, 702, 714, 716, 721]}, "(ζ, ζ, 0)": {"ζ = 0": [0, 0, 0, 82, 82, 128, 162, 165, 169, 169, 171, 193, 199, 207, 250, 252, 297, 297, 322, 341, 354, 360, 360, 364, 384, 393, 393, 396, 411, 426, 506, 506, 515, 516, 538, 555, 555, 567, 576, 576, 598, 599, 600, 638, 670, 675, 685, 691, 691, 692, 692, 708, 725, 730], "ζ = 1/3*": [112, 112, 141, 141, 150, 150, 154, 155, 155, 159, 193, 193, 236, 236, 242, 242, 250, 278, 313, 313, 318, 318, 348, 361, 368, 368, 380, 380, 446, 471, 494, 502, 527, 527, 561, 561, 564, 566, 593, 593, 613, 620, 620, 642, 642, 657, 672, 672, 693, 693, 712, 712, 715, 721], "ζ = 1/2": [97, 106, 113, 120, 139, 147, 160, 160, 166, 170, 177, 200, 222, 242, 251, 263, 265, 273, 291, 312, 323, 326, 332, 352, 354, 380, 398, 409, 438, 464, 505, 516, 517, 527, 533, 558, 563, 576, 590, 606, 606, 617, 628, 632, 640, 649, 675, 680, 693, 697, 702, 714, 716, 721]}, "(0, 0, ζ)": {"ζ = 0": [0, 0, 0, 82, 82, 128, 162, 169, 169, 171, 193, 193, 207, 216, 250, 250, 297, 297, 322, 341, 341, 354, 360, 360, 384, 384, 393, 393, 396, 426, 506, 506, 515, 515, 538, 538, 555, 555, 576, 576, 599, 599, 600, 622, 670, 675, 691, 691, 692, 692, 707, 708, 708, 730], "ζ = 1/4*": [28, 28, 51, 74, 74, 122, 161, 162, 173, 173, 190, 190, 214, 218, 256, 256, 289, 289, 325, 345, 345, 346, 358, 358, 386, 386, 392, 392, 402, 423, 507, 507, 514, 514, 540, 540, 553, 553, 579, 579, 595, 595, 603, 619, 672, 676, 689, 690, 695, 695, 706, 706, 715, 731], "ζ = 1/2": [54, 54, 54, 54, 95, 95, 158, 158, 183, 183, 183, 183, 220, 220, 271, 271, 271, 271, 334, 334, 352, 352, 352, 352, 389, 389, 389, 389, 414, 414, 511, 511, 511, 511, 547, 547, 547, 547, 586, 586, 586, 586, 611, 611, 675, 675, 689, 689, 701, 701, 701, 701, 726, 726]}}, "density_of_states": {"bin_width_cm-1": 40, "percent_of_modes": [0, 1, 5, 6, 11, 2, 5, 5, 8, 7, 2, 2, 5, 7, 8, 7, 6, 10, 2]}, "mean_frequency_cm-1": 416, "mean_frequency_by_element_cm-1": {"Co": 176, "Sb": 242, "As": 315, "O": 502}, "debye_temperature_of_the_mean_frequency_K": 798, "widest_gap_cm-1": 19, "branch_groups": [{"branches": 30, "range_cm-1": [0, 473], "kinetic_energy_percent": {"O": 46, "Co": 20, "Sb": 18, "As": 16}}, {"branches": 24, "range_cm-1": [492, 731], "kinetic_energy_percent": {"O": 92}}], "zero_point_energy_meV_per_atom": 77.4, "vibrational_free_energy_meV_per_atom": {"50 K": 77, "100 K": 76, "200 K": 70, "298 K": 56, "600 K": -18, "1000 K": -170}, "vibrational_entropy_J_per_K_mol_atoms": {"50 K": 0.7, "100 K": 3.3, "200 K": 9.8, "298 K": 15.9, "600 K": 30.3, "1000 K": 42.2}, "isochoric_heat_capacity_J_per_K_mol_atoms": {"50 K": 1.9, "100 K": 6.0, "200 K": 13.1, "298 K": 17.6, "600 K": 22.6, "1000 K": 24.1}, "isochoric_specific_heat_at_298_K_J_per_g_K": 0.451, "mean_on_site_force_constant_N_per_m": {"Co": 120, "Sb": 625, "As": 564, "O": 264}, "rms_displacement_along_one_axis_at_298_K_Å": {"Co": 0.073, "Sb": 0.058, "As": 0.056, "O": 0.071}, "rms_displacement_along_one_axis_at_0_K_Å": {"Co": 0.042, "Sb": 0.029, "As": 0.032, "O": 0.051}, "rms_displacement_by_axis_at_298_K_Å": {"Co": {"c": 0.077, "perpendicular to c": 0.071}, "Sb": {"c": 0.069, "perpendicular to c": 0.052}, "As": {"c": 0.063, "perpendicular to c": 0.053}, "O": {"c": 0.074, "perpendicular to c": 0.069}}}, "ground_state": {"method": "r²SCAN+U", "program": "dft", "energy_above_hull_meV_per_atom": 55, "magnetic_order": "antiferromagnetic"}, "notes_on_the_results": {"notes": ["The optical frequencies at Γ are without the shift of the longitudinal modes, which takes none above the highest.", "The zone's boundary is listed only where a wave doubles the cell. The softest mode there has 38% of its kinetic energy on Sb, 28% on O, 23% on As and 12% on Co, and moves the atoms mostly perpendicular to c.", "The forces are those of its calculated antiferromagnetic order at 0 K."]}, "run_times": {"this_property": ["r²SCAN+U single point (18 atoms, 96 k-points, spin-polarised): 44 s on 4 vCPUs (Intel Xeon).", "r²SCAN+U single point, 47 runs (spin-polarised): from 21 s (18 atoms, 96 k-points) to 2.5 min (36 atoms, 48 k-points) on 16 vCPUs, summing to 53 min.", "PBEsol+U single point, 4 runs (18 atoms, spin-polarised): from 13 s (48 k-points, light settings) to 32 s (75 k-points) on 4 vCPUs (Intel Xeon), summing to 74 s.", "PBEsol+U single point (18 atoms, 320 k-points, spin-polarised): 10 s on 16 vCPUs (AMD EPYC).", "PBEsol+U search for the lowest filling of the orbitals, 2 runs (18 atoms, 18 k-points, spin-polarised, light settings): 9 to 37 s each on 4 vCPUs (Intel Xeon).", "PBEsol+U relaxation (18 atoms, 75 k-points, spin-polarised, 7 steps): 8 s on 16 vCPUs (AMD EPYC).", "PBEsol+U single point with band energies, 2 runs (18 atoms, 320 k-points, spin-polarised): 20 s (bands at 72 k-points) and 23 s (bands at 14 k-points) on 16 vCPUs (Intel Xeon).", "PBEsol+U DFPT permittivity and Born charges with their ground state (18 atoms, 75 k-points, further k-points of its own for the field's response, spin-polarised): 61 s on 16 vCPUs (Intel Xeon).", "phonopy, phonon spectrum and thermal properties from given force constants (18 atoms): 6 s on 4 vCPUs (AMD EPYC).", "phonopy, phonon density of states from given force constants (18 atoms): 3 s on 4 vCPUs (AMD EPYC).", "phonopy, phonon dispersion from given force constants (18 atoms): 2 s on 4 vCPUs (AMD EPYC).", "Together these used 15 vCPU-hours."]}}